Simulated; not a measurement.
{"formula": "Ca2NiO4", "space_group": "I4/mmm", "property": "plasma frequency and Fermi velocity", "method": {"name": "r²SCAN+U (U = 2.4 eV on Ni)", "program": "The DFT code and BoltzTraP2 26.3.1", "known_error": "In our tests on 28 metals, its plasma frequencies missed the measured ones by 13% in the median and were mostly too high, most of all in the magnets Fe and FeSn, at 1.7 and 2.6 times the measured."}, "notes": ["BoltzTraP2 interpolated the bands from 244 irreducible k-points. The sums over the Fermi surface are at 300 K, without spin–orbit coupling. The plasma frequency is Drude's, unscreened. All electrons are taken to have one mean free path λ, which isn't calculated. Correlations that make electrons heavier are left out.", "These figures depend on the U, and this method can leave a real Mott insulator metallic.", "These are the figures of the magnetic order that is given, and can change much with that order.", "The remaining notes are on the crystal's structure and ground state.", "r²SCAN+U can choose the wrong magnetic order, or give one to a crystal that really has none."], "caution": "The crystal's structure or ground state is in some doubt; see the notes after the results.", "values": {"plasma_frequency_eV": 2.29, "rms_fermi_velocity_1e5_m_per_s": 2.11, "resistivity_times_mean_free_path_1e-16_ohm_m2": 25.5, "lowest_plasma_frequency_eV": 1.73, "highest_plasma_frequency_eV": 2.52, "resistivity_times_mean_free_path_along_best_axis_1e-16_ohm_m2": 25.1, "resistivity_times_mean_free_path_along_worst_axis_1e-16_ohm_m2": 26.4, "spin_polarisation_of_current_percent": 100}, "structure": {"cell": {"a": 3.719, "c": 11.593}, "sites": [["Ca", "4e", 0, 0, 0.3592], ["Ni", "2a", 0, 0, 0], ["O", "4c", 0, 0.5, 0], ["O", "4e", 0, 0, 0.1629]], "relaxed_in": "r²SCAN+U (U = 2.4 eV on Ni)", "starting_structure": "a calculated one from the Open Quantum Materials Database"}, "ground_state": {"method": "r²SCAN+U", "program": "dft", "energy_above_hull_meV_per_atom": 70, "magnetic_order": "ferrimagnetic"}, "notes_on_the_results": {"notes": ["The plasma frequency is 2.52 eV in the ab plane and 1.73 along c, with a root mean square of 2.29.", "The resistivity times λ is 25.1 × 10⁻¹⁶ Ω m² in the ab plane and 26.4 along c, with a harmonic mean of 25.5.", "The mean plasma frequency is 2.29 eV for the spin of the positive moments and 0.01 eV for the spin of the negative moments, which add in squares. In these sums the two spins have 0.51 and 0.00 states per eV and atom. With one relaxation time, the current's spin polarisation is 100%, in favour of the spin of the positive moments.", "The remaining notes are on the crystal's structure and ground state.", "Another structure of this formula, one built by analogy with a form of Ca₂MnO₄, in space group I4_1/acd, lies 17 meV per atom below the crystal.", "The crystal comes out as a metal with its U, which suits insulators: a U favours moments, and an order of charges or orbitals that would open a gap can be missed."]}, "run_times": {"this_property": ["r²SCAN+U single point with band energies, 3 runs (7 atoms, 1,568 k-points, spin-polarised): from 9 s (bands at 100 k-points) to 25 s (bands at 320 k-points) on 16 vCPUs (AMD EPYC), summing to 49 s.", "BoltzTraP2, band interpolation and Boltzmann transport, 2 runs (7 atoms, 8 bands): 10 s (100 irreducible k-points) and 12 s (244 irreducible k-points) on 4 vCPUs (AMD EPYC).", "Together these used 15 vCPU-minutes."]}}